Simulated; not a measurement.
{"kind": "a ferroelectric domain wall in a random alloy", "material": "Al₀.₉₁₇Ga₀.₀₈₃N", "phase": "wurtzite (P6₃mc), whose non-polar parent has flat hexagonal layers. That phase is assumed, and needn't be the stable one, nor switch in practice", "condition": "on its own relaxed lattice", "wall": "180° wall on (10-10), the zigzag inversion boundary IDB*", "method": "Plane-wave PAW DFT at 0 K, with no applied field and no zero-point energy, in the DFT code, whose builds are named with the runs below. The main method is r²SCAN+rVV10, on whose forces the structures were relaxed. The periodic cell has 216 sites and two walls, and is 24 Å long. It holds one random arrangement (number 3), with the guests spread evenly over the planes, and its lattice is the single domain's, relaxed in the host's shape. The wall's energy is the mean of four walls, from two cells in which the domains have changed places, so that the alloy's local preference for either domain cancels. One wall was then put at four places, 2.7 Å apart, which climbing elastic bands join, with the wall held flat, so that all the rows of atoms in one plane reverse together. A wall that moves row by row meets lower barriers. The learned potential PET-MAD proposed starts and steps. It relaxed 6 shaken copies of each single domain, 11 of each place of the wall and several starting paths for each band, and DFT tried the lowest. A copy of a single domain in which a row had reversed wasn't counted, though in a rich alloy one can be lower. The values in r²SCAN, PBEsol, LDA and HSE06 are single points on the main method's structures, stretched as each one's lattice of the pure host is, which tend to agree better than separate relaxations would. In a rich alloy the pure host's stretch leaves the other methods under stress. The DFT code's energies are on a shifted 2×2×1 k-mesh, at a cutoff of 540 eV (510 in HSE06). Its search for lower electronic states was on for each of those points, which were closed shells, without spin.", "numerical_checks": "One arrangement in a small cell is only a sample. Along one series of AlScN the wall's energy strayed from a smooth trend by up to about 20%. Barriers hold only for the cell that is named, since in AlN eight lone defects' effects on one changed by 100% of their mean size, on average, in a cell of twice the area.", "series": ["The 180° wall on (10-10), the zigzag inversion boundary IDB*, in AlN alloyed with Ga, in arrangement 3, changing the share of its Al that is replaced", "The 180° wall on (10-10), the zigzag inversion boundary IDB*, in AlN with about 8% of its Al replaced, in arrangement 3, changing the guests"], "lab_check": "No measured barrier or binding energy was found, nor any directly measured wall energy, so those are unchecked. The main method met five of six marks on walls' structure and gap, which were set beforehand. At GaN's (10-10) wall one domain's Ga layers lie 7.5 pm along c from the other's N layers, against a measured 8 ± 1 (7% less), and the wall expands by 4.7 pm, against 0 ± 4, which is the miss (1.7% of the planes' spacing; Labat et al., doi:10.1021/acsnano.5b03857). That plane is lower than (11-20), as is seen. The gap there is unchanged within 0.4%, where luminescence suggests a fall of 0.55% (arXiv:1607.04036). That met its mark only barely, so small changes of a gap shouldn't be trusted. In GaN with 31% Sc, the steps between facing columns are 2% larger for the metals, and 15% smaller for N, than those imaged in a film that its authors modelled at that share (arXiv:2312.08645).", "wall_energy_mJ_per_m2": {"r²SCAN+rVV10": 266, "r²SCAN": 253, "PBEsol": 260, "LDA": 275, "HSE06": 256}, "mean_barrier_of_the_three_steps_in_both_directions_mJ_per_m2": {"r²SCAN+rVV10": 559, "r²SCAN": 558, "PBEsol": 513, "LDA": 540, "HSE06": 553}, "agreement": "The methods agree on the sign of the wall's energy, and span 8% of the largest value. The methods agree on the sign of the mean barrier to one step of the wall, and span 8% of the largest value.", "frame": "The wall lies in the xy plane, with the domain A above it and B below, and a step moves it upwards, so that B grows. From the non-polar parent, A's cations are shifted against its anions towards +x, and B's towards −x, and at a 90° wall both towards +z as well. A row is a line of atoms along x.", "steps": [{"band": 1, "cations_in_the_rows_that_reverse": {"Al": 11, "Ga": 1}, "barrier_upwards_and_downwards_eV": {"r²SCAN+rVV10": [3.303, 3.306], "r²SCAN": [3.304, 3.306], "PBEsol": [3.042, 3.045], "LDA": [3.152, 3.151], "HSE06": [3.262, 3.26]}}, {"band": 2, "cations_in_the_rows_that_reverse": {"Al": 11, "Ga": 1}, "barrier_upwards_and_downwards_eV": {"r²SCAN+rVV10": [3.259, 3.23], "r²SCAN": [3.259, 3.232], "PBEsol": [3.004, 2.977], "LDA": [3.109, 3.09], "HSE06": [3.214, 3.195]}}, {"band": 3, "cations_in_the_rows_that_reverse": {"Al": 11, "Ga": 1}, "barrier_upwards_and_downwards_eV": {"r²SCAN+rVV10": [3.188, 3.22], "r²SCAN": [3.19, 3.221], "PBEsol": [2.939, 2.972], "LDA": [3.052, 3.081], "HSE06": [3.158, 3.184]}}], "in_r²SCAN+rVV10": {"lattice_Å": {"a": 3.109, "c": 4.993}, "shift_between_the_domains_as_a_share_of_the_pure_host's": 1.01, "wall's_area_in_the_cell_Å2": 93.1, "pure_host's_wall_energy_mJ_per_m2": 257, "bonds_and_charges": {"about": "An ion's neighbours are the counter-ions within 1.27 times the mean of its three shortest bonds.", "in_a_single_domain": {"Al": {"ions_by_number_of_neighbours": {"4": 99}, "shortest_mean_longest_bond_Å": [1.873, 1.89, 1.905], "least_and_most_Bader_charge": [2.5, 2.5]}, "N": {"least_and_most_Bader_charge": [-2.5, -2.08]}, "Ga": {"ions_by_number_of_neighbours": {"4": 9}, "shortest_mean_longest_bond_Å": [1.93, 1.94, 1.954], "least_and_most_Bader_charge": [1.66, 1.66]}}, "within_2.9_Å_of_the_walls": {"Al": {"ions_by_number_of_neighbours": {"4": 44}, "shortest_mean_longest_bond_Å": [1.86, 1.883, 1.925], "least_and_most_Bader_charge": [2.5, 2.51]}, "N": {"least_and_most_Bader_charge": [-2.51, -2.09]}, "Ga": {"ions_by_number_of_neighbours": {"4": 4}, "shortest_mean_longest_bond_Å": [1.911, 1.935, 1.987], "least_and_most_Bader_charge": [1.66, 1.68]}}}}, "gap_on_the_k-mesh,_which_misses_Γ,_in_a_single_domain_and_with_the_walls_eV": {"r²SCAN+rVV10": [5.37, 5.23], "HSE06": [6.16, 6.02]}, "structure_in_r²SCAN+rVV10": {"about": "The atoms within 2.9 Å of the plane where the domains were joined, in Å.", "cell": [[9.986, 0.0, 0.0], [0.0, 9.328, 0.0], [-0.02, 1.554, 24.297]], "atoms": ["Al -0.355 6.218 -1.797", "N 2.744 6.218 -1.806", "Al -0.364 -0.009 -1.805", "N 2.769 -0.044 -1.836", "Al -0.376 3.121 -1.797", "N 2.785 3.155 -1.793", "Al 4.637 6.219 -1.798", "N 7.742 6.217 -1.802", "Al 4.654 -0.006 -1.805", "N 7.733 -0.002 -1.804", "Al 4.663 3.116 -1.803", "N 7.723 3.115 -1.808", "Al 2.154 7.767 -0.937", "N 0.231 7.774 -0.932", "Ga 2.181 1.551 -0.948", "N 0.194 1.557 -0.963", "Al 2.153 4.676 -0.928", "N 0.231 4.663 -0.930", "Al 7.146 7.770 -0.937", "N 5.228 7.769 -0.935", "Al 7.149 1.555 -0.938", "N 5.228 1.553 -0.940", "Al 7.144 4.669 -0.936", "N 5.230 4.671 -0.934", "Al 0.324 7.767 0.950", "N 2.246 7.774 0.945", "Ga 0.297 1.556 0.969", "N 2.281 1.554 0.982", "Al 0.323 4.671 0.952", "N 2.244 4.666 0.951", "Al 5.318 7.770 0.947", "N 7.238 7.770 0.944", "Al 5.313 1.555 0.944", "N 7.239 1.558 0.942", "Al 5.319 4.668 0.947", "N 7.238 4.666 0.941", "Al 2.844 9.318 1.817", "N -0.290 9.284 1.850", "Al 2.842 3.121 1.818", "N -0.292 3.154 1.850", "Al 2.834 6.220 1.809", "N -0.266 6.220 1.822", "Al 7.811 9.327 1.804", "N 4.731 9.324 1.814", "Al 7.810 3.115 1.811", "N 4.733 3.114 1.817", "Al 7.828 6.216 1.801", "N 4.722 6.219 1.814"]}, "run_times": ["r²SCAN+rVV10 relaxation of the unit cell, with starts or steps proposed by the learned potential PET-MAD, and its Berry phases (4 atoms): 26 s on 8 vCPUs (AMD EPYC).", "r²SCAN+rVV10 relaxations and elastic bands of a clean wall in the DFT code, with starts or steps proposed by the learned potential PET-MAD (36 atoms): 259 s on 8 vCPUs (AMD EPYC).", "r²SCAN+rVV10 single points, with a search for lower electronic states (36 atoms): 39 s on 8 vCPUs (AMD EPYC).", "r²SCAN+rVV10 relaxations of the alloy's two single domains, in the DFT code, with starts or steps proposed by the learned potential PET-MAD (216 atoms): 308 s on 16 vCPUs (AMD EPYC).", "r²SCAN+rVV10 relaxations of the alloy with the wall at one place, in the DFT code, with starts or steps proposed by the learned potential PET-MAD, 5 runs (216 atoms): 139 to 301 s each on 16 vCPUs (AMD EPYC, Intel Xeon).", "r²SCAN+rVV10 elastic bands of one step of the wall, in the DFT code, with starts or steps proposed by the learned potential PET-MAD, 3 runs (216 atoms): 645 to 969 s each on 16 vCPUs (AMD EPYC).", "r²SCAN+rVV10 single points, with a search for lower electronic states (216 atoms): 364 s on 16 vCPUs (AMD EPYC).", "r²SCAN relaxation of the unit cell, with starts or steps proposed by the learned potential PET-MAD, and its Berry phases (4 atoms): 22 s on 8 vCPUs (AMD EPYC).", "r²SCAN single points, with a search for lower electronic states (216 atoms): 316 s on 16 vCPUs (AMD EPYC).", "PBEsol relaxation of the unit cell, with starts or steps proposed by the learned potential PET-MAD, and its Berry phases (4 atoms): 20 s on 8 vCPUs (AMD EPYC).", "PBEsol single points, with a search for lower electronic states (216 atoms): 198 s on 16 vCPUs (AMD EPYC).", "LDA relaxation of the unit cell, with starts or steps proposed by the learned potential PET-MAD, and its Berry phases (4 atoms): 17 s on 8 vCPUs (AMD EPYC).", "LDA single points, with a search for lower electronic states (216 atoms): 143 s on 16 vCPUs (AMD EPYC).", "HSE06 relaxation of the unit cell, with starts or steps proposed by the learned potential PET-MAD (4 atoms): 19 s on 8 vCPUs (AMD EPYC).", "HSE06 single points, with a search for lower electronic states (216 atoms): 117 s on one H200."]}